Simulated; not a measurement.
{"formula": "SnTaS2", "space_group": "P-6m2", "property": "Bader charges", "method": {"name": "r²SCAN, with Bader's analysis of the density", "program": "our DFT code", "known_error": "In our tests on over 100 crystals, our DFT code's and VASP's mean charges of an element differed by 0.01 e in the median, and by about 0.3 e at most, in perchlorates, where our DFT code's match a calculation with all the electrons."}, "notes": ["A Bader charge is not an oxidation state: in a salt it's usually smaller, and in an alloy it also counts how the atoms share the space.", "Our own script averages the atoms' charges, and gives any maximum of the density on a bond between two like atoms of a non-metal or metalloid to those atoms.", "Electrons between the atoms, as in an electride, count as an atom's unless the density has a maximum there.", "The values leave out spin–orbit coupling."], "structure": {"cell": {"a": 3.327, "c": 8.765}, "sites": [["Sn", "1a", 0, 0, 0], ["Ta", "1d", "1/3", "2/3", 0.5], ["S", "2g", 0, 0, 0.3229]], "relaxed_in": "r²SCAN", "starting_structure": "a calculated one from the Alexandria database"}, "values": {"mean_charges_e": {"Sn": 0.41, "Ta": 1.69, "S": -1.05}, "mean_basin_volumes_Å3": {"Sn": 27.4, "Ta": 13.1, "S": 21.8}}, "ground_state": {"method": "r²SCAN", "program": "our DFT code", "energy_above_hull_meV_per_atom": 4, "magnetic_order": "none"}, "run_times": {"this_property": ["Our DFT code, r²SCAN single point with Bader charges (4 atoms, 3,200 k-points): 19 s on 4 vCPUs (AMD EPYC)."]}}